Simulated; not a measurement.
{"material": "amorphous Sc₀.₉Hf₀.₁O₁.₅₅ on InP", "family": "amorphous insulators on silicon, germanium and other cubic channels", "design": {"channel": "InP", "host": "Sc", "guest": "Hf", "share": 0.1, "nitrogen": 0}, "what": "one periodic stack of amorphous Sc₀.₉Hf₀.₁O₁.₅₅ and InP(001), with two interfaces", "formula": "Hf6In48Sc52O102P40", "method": "A stack is periodic, with two abrupt interfaces on InP(001), and has no native oxide, interlayer, hydrogen or fixed charge. Both of the channel's faces end in In. The insulator has just enough extra anions to take the electrons of the faces' cut bonds. The insulator was melted and quenched between the faces by the learned potential PET-MAD, with every mass set to 25 u, under restraints that keep the channel whole, its back bonds free of anions, the anions apart and the film unpolarised. Then r²SCAN relaxed it for up to about eight steps at one k-point, with the channel's inner planes held, and lined up the two sides by the potentials at their atoms. The insulator's edges are medians over 6 cells of the glass alone, which PET-MAD quenched and r²SCAN relaxed. They are from PBE0 with 1/ε∞ of exact exchange, in one snapshot of PET-MAD's zero-point and 300 K vibrations. The channel's edges are HSE06's at r²SCAN's lattice, with the valence edge raised as spin–orbit coupling raises r²SCAN's. The code is our DFT code, but for the channel's lattice and spin–orbit shift and the glass's ε∞, which are VASP's.", "check_against_measurements": {"summary": "This method failed its check, against internal photoemission from one group on 12 channels and photoemission from seven groups on silicon. Between channels, a change in the insulator's conduction edge over the channel's valence edge was 0.68 eV off (root mean square), where 0.5 was allowed and predicting no change gives 0.70. A change of insulator was 0.69 eV off for electrons, against 0.64, and 0.87 for holes, against 0.92. Without silica, both were about twice as far off as predicting no change. Against internal photoemission, the conduction edges of insulators other than silica lay 0.5 eV too low on silicon, on average, and 0.5 eV too high on germanium. Barriers for holes were 0.7 eV too high on average, and Al₂O₃'s and HfO₂'s on silicon 0.9 to 2.3 eV too high. Nine of the alloy channels weren't compared, SiGe among them. The channel's gap, which the barrier for electrons subtracts, is unchecked, as are the density, the permittivity and the bonds.", "properties": {}}, "caveats": ["The potential feels no long-range field, and it sets where the ions near the interface end up, and so the interface's dipole. Melting eight pairs again in r²SCAN moved their mean barriers by up to 0.7 eV, and the standard errors leave that out.", "A stack has a gap if r²SCAN gives it over 0.3 eV at its one k-point. The others are averaged in, and the mean is unsound if they are the majority.", "By our own rule, a cell is partly crystallised if its cations' strongest Bragg peak is over half a perfect crystal's. Glassy ones have 0.15 to 0.4 of it, and some lie between.", "The hybrid's gaps of these glasses can miss those of real films by about 2 eV either way. Silica's is 9.9 eV against a measured 8.9 (Afanas'ev and Stesmans, 2000)."], "this_stack": {"electron_barrier_ev": 2.671, "hole_barrier_ev": 1.847, "r2scan_gap_at_one_k_point_ev": 1.606}, "mean_of_all_stacks": {"electron_barrier_ev": 2.581, "hole_barrier_ev": 1.937, "percent_with_a_gap": 100.0}, "partly_crystallised": false, "strongest_bragg_peak_of_the_cations": 0.177, "mean_atom_of_the_channel_faces": {"bonds_to_insulator_anions": 2.25, "bonds_to_insulator_cations": 0.188, "bonds_along_the_face": 0.0, "share_with_under_four_bonds": 0.125}, "largest_force_left_ev_angstrom": 0.113, "quench_ps": 13.8, "structure_from_learned_potential": {"lattice_angstrom": [[11.81, 0.0, 0.0], [0.0, 11.81, 0.0], [0.0, 0.0, 32.714]], "sites_fractional": [["In", 0.004, 0.0331, 0.4547], ["In", 0.2568, 0.2513, 0.4718], ["In", 0.0109, 0.5096, 0.4525], ["In", 0.2488, 0.7707, 0.451], ["In", 0.4968, 0.0003, 0.4537], ["In", 0.765, 0.2875, 0.4316], ["In", 0.4559, 0.5169, 0.4601], ["In", 0.7776, 0.7807, 0.4478], ["P", 0.1376, 0.3712, 0.4133], ["P", 0.375, 0.137, 0.4117], ["P", 0.1234, 0.8967, 0.4071], ["P", 0.3696, 0.639, 0.4058], ["P", 0.6034, 0.4003, 0.4087], ["P", 0.8791, 0.133, 0.4029], ["P", 0.6268, 0.8829, 0.4074], ["P", 0.8791, 0.6304, 0.407], ["In", 0.0138, 0.261, 0.3614], ["In", 0.2579, 0.0098, 0.3628], ["In", 0.0072, 0.7582, 0.3627], ["In", 0.249, 0.4988, 0.3628], ["In", 0.4971, 0.2522, 0.3628], ["In", 0.7511, 0.0016, 0.36], ["In", 0.5051, 0.755, 0.3613], ["In", 0.7505, 0.5083, 0.3618], ["P", 0.125, 0.125, 0.3159], ["P", 0.375, 0.375, 0.3159], ["P", 0.125, 0.625, 0.3159], ["P", 0.375, 0.875, 0.3159], ["P", 0.625, 0.125, 0.3159], ["P", 0.875, 0.375, 0.3159], ["P", 0.625, 0.625, 0.3159], ["P", 0.875, 0.875, 0.3159], ["In", 0.0, 0.0, 0.2708], ["In", 0.25, 0.25, 0.2708], ["In", 0.0, 0.5, 0.2708], ["In", 0.25, 0.75, 0.2708], ["In", 0.5, 0.0, 0.2708], ["In", 0.75, 0.25, 0.2708], ["In", 0.5, 0.5, 0.2708], ["In", 0.75, 0.75, 0.2708], ["P", 0.125, 0.375, 0.2256], ["P", 0.375, 0.125, 0.2256], ["P", 0.125, 0.875, 0.2256], ["P", 0.375, 0.625, 0.2256], ["P", 0.625, 0.375, 0.2256], ["P", 0.875, 0.125, 0.2256], ["P", 0.625, 0.875, 0.2256], ["P", 0.875, 0.625, 0.2256], ["In", 0.0, 0.25, 0.1805], ["In", 0.25, 0.0, 0.1805], ["In", 0.0, 0.75, 0.1805], ["In", 0.25, 0.5, 0.1805], ["In", 0.5, 0.25, 0.1805], ["In", 0.75, 0.0, 0.1805], ["In", 0.5, 0.75, 0.1805], ["In", 0.75, 0.5, 0.1805], ["P", 0.125, 0.125, 0.1354], ["P", 0.375, 0.375, 0.1354], ["P", 0.125, 0.625, 0.1354], ["P", 0.375, 0.875, 0.1354], ["P", 0.625, 0.125, 0.1354], ["P", 0.875, 0.375, 0.1354], ["P", 0.625, 0.625, 0.1354], ["P", 0.875, 0.875, 0.1354], ["In", 0.0002, 0.9992, 0.0892], ["In", 0.2533, 0.2477, 0.0915], ["In", 0.0025, 0.4985, 0.0908], ["In", 0.2539, 0.751, 0.0878], ["In", 0.509, 0.9871, 0.0885], ["In", 0.7481, 0.2509, 0.0894], ["In", 0.5001, 0.497, 0.0872], ["In", 0.7451, 0.7536, 0.0902], ["P", 0.1337, 0.375, 0.0465], ["P", 0.3762, 0.1171, 0.0478], ["P", 0.1154, 0.867, 0.0394], ["P", 0.3879, 0.6321, 0.0384], ["P", 0.6171, 0.3595, 0.0393], ["P", 0.8807, 0.1312, 0.0419], ["P", 0.6227, 0.8578, 0.0391], ["P", 0.8701, 0.6229, 0.0494], ["In", 0.9873, 0.2801, 0.9997], ["In", 0.2328, 0.0143, 0.004], ["In", 0.9884, 0.7268, 0.997], ["In", 0.2319, 0.5286, 0.0022], ["In", 0.5053, 0.2104, 0.9941], ["In", 0.7423, 0.008, 0.0035], ["In", 0.529, 0.6866, 0.9761], ["In", 0.7599, 0.4871, 0.0036], ["Sc", 0.2588, 0.9862, 0.5153], ["O", 0.6961, 0.3106, 0.7316], ["O", 0.2174, 0.7287, 0.7358], ["O", 0.6083, 0.7887, 0.9264], ["Sc", 0.2691, 0.0277, 0.6866], ["Sc", 0.5619, 0.9756, 0.5665], ["O", 0.4548, 0.3951, 0.5655], ["O", 0.7803, 0.9794, 0.9423], ["O", 0.9289, 0.3156, 0.5536], ["O", 0.6808, 0.5032, 0.6921], ["Sc", 0.0602, 0.2466, 0.8815], ["O", 0.804, 0.6702, 0.5902], ["O", 0.8288, 0.3918, 0.8072], ["O", 0.9097, 0.7679, 0.9425], ["O", 0.1396, 0.1099, 0.4864], ["O", 0.5725, 0.0718, 0.506], ["Sc", 0.4033, 0.3925, 0.6266], ["O", 0.5459, 0.8347, 0.8297], ["Sc", 0.5171, 0.1377, 0.6477], ["O", 0.1016, 0.7542, 0.6291], ["O", 0.1698, 0.5847, 0.5568], ["O", 0.7374, 0.7842, 0.5098], ["O", 0.0522, 0.2119, 0.8176], ["Sc", 0.3268, 0.0903, 0.9], ["O", 0.9306, 0.0831, 0.5226], ["O", 0.9196, 0.8593, 0.8634], ["Sc", 0.8659, 0.0078, 0.8903], ["O", 0.5945, 0.0712, 0.9744], ["O", 0.36, 0.9419, 0.7273], ["Sc", 0.9909, 0.9945, 0.7337], ["O", 0.2762, 0.4562, 0.9462], ["Sc", 0.649, 0.7046, 0.8105], ["O", 0.7707, 0.8257, 0.7941], ["O", 0.7513, 0.1406, 0.7706], ["Sc", 0.2045, 0.6233, 0.6166], ["O", 0.1764, 0.0592, 0.5655], ["Sc", 0.0743, 0.1759, 0.5447], ["Hf", 0.1824, 0.3158, 0.6535], ["O", 0.1401, 0.8192, 0.904], ["O", 0.095, 0.3622, 0.7051], ["O", 0.4259, 0.1501, 0.853], ["O", 0.959, 0.8128, 0.7357], ["O", 0.5045, 0.142, 0.5818], ["Sc", 0.7612, 0.6832, 0.9176], ["Sc", 0.8823, 0.2278, 0.8033], ["Sc", 0.8811, 0.5183, 0.849], ["O", 0.7408, 0.0002, 0.5641], ["O", 0.6888, 0.5212, 0.5312], ["Hf", 0.0132, 0.7238, 0.8925], ["Sc", 0.7501, 0.5968, 0.6417], ["O", 0.9733, 0.3897, 0.8771], ["O", 0.6829, 0.1611, 0.67], ["Sc", 0.9174, 0.312, 0.6185], ["O", 0.9317, 0.9811, 0.7924], ["Sc", 0.7465, 0.0032, 0.8074], ["O", 0.2206, 0.0232, 0.8598], ["O", 0.3198, 0.7068, 0.8629], ["O", 0.5685, 0.031, 0.7847], ["O", 0.6621, 0.9992, 0.8684], ["O", 0.1291, 0.58, 0.8955], ["Sc", 0.6225, 0.4228, 0.5766], ["Sc", 0.584, 0.1988, 0.7603], ["O", 0.6665, 0.7261, 0.6731], ["O", 0.4014, 0.6065, 0.5144], ["Sc", 0.8161, 0.8144, 0.6911], ["O", 0.3474, 0.1523, 0.5192], ["Sc", 0.4897, 0.4945, 0.8061], ["O", 0.7496, 0.6397, 0.8583], ["O", 0.4144, 0.5161, 0.751], ["O", 0.1739, 0.3375, 0.5284], ["Sc", 0.0755, 0.04, 0.8278], ["Sc", 0.57, 0.6222, 0.718], ["O", 0.8916, 0.408, 0.9745], ["Sc", 0.7698, 0.4576, 0.7538], ["O", 0.1334, 0.9207, 0.7007], ["O", 0.6797, 0.5977, 0.9639], ["O", 0.5464, 0.7921, 0.5695], ["O", 0.8674, 0.3867, 0.4662], ["O", 0.0132, 0.4609, 0.6247], ["O", 0.1513, 0.5892, 0.6794], ["O", 0.4128, 0.231, 0.9427], ["O", 0.2144, 0.8094, 0.519], ["O", 0.8264, 0.1195, 0.8445], ["O", 0.0784, 0.302, 0.945], ["O", 0.3732, 0.8908, 0.4766], ["Sc", 0.2557, 0.2877, 0.9437], ["O", 0.9073, 0.5273, 0.7358], ["Sc", 0.3294, 0.1029, 0.5874], ["Sc", 0.2383, 0.8548, 0.8573], ["Hf", 0.2979, 0.5597, 0.8935], ["O", 0.3725, 0.0333, 0.6417], ["O", 0.9007, 0.5788, 0.909], ["Hf", 0.9367, 0.8041, 0.8015], ["O", 0.975, 0.5305, 0.5208], ["O", 0.4365, 0.9466, 0.8985], ["O", 0.4332, 0.6488, 0.6799], ["O", 0.4903, 0.3199, 0.7903], ["O", 0.9051, 0.6772, 0.6677], ["O", 0.2067, 0.1827, 0.6944], ["Sc", 0.8137, 0.1684, 0.7132], ["Sc", 0.9395, 0.7607, 0.6089], ["O", 0.3518, 0.699, 0.6005], ["O", 0.9618, 0.1734, 0.7426], ["O", 0.8413, 0.0008, 0.7001], ["O", 0.0831, 0.252, 0.6087], ["Sc", 0.3024, 0.5893, 0.7114], ["O", 0.9723, 0.8061, 0.5503], ["Sc", 0.48, 0.7451, 0.879], ["O", 0.0824, 0.5885, 0.9785], ["O", 0.3233, 0.416, 0.6838], ["Sc", 0.3188, 0.464, 0.5386], ["O", 0.0102, 0.0878, 0.888], ["O", 0.8946, 0.9014, 0.4688], ["Sc", 0.5048, 0.0018, 0.8435], ["O", 0.4769, 0.2078, 0.7126], ["O", 0.3825, 0.9467, 0.5579], ["Sc", 0.5045, 0.2181, 0.5271], ["O", 0.2654, 0.2897, 0.7765], ["O", 0.1152, 0.8551, 0.8114], ["Sc", 0.3418, 0.2846, 0.8324], ["Sc", 0.8564, 0.9089, 0.5277], ["Sc", 0.3776, 0.7697, 0.5447], ["O", 0.7628, 0.4228, 0.6169], ["O", 0.3872, 0.374, 0.488], ["Sc", 0.0749, 0.4362, 0.5647], ["Hf", 0.2235, 0.8849, 0.7612], ["Sc", 0.833, 0.4309, 0.5218], ["O", 0.5925, 0.5849, 0.6073], ["O", 0.3297, 0.2452, 0.6266], ["O", 0.3454, 0.8913, 0.8041], ["O", 0.6818, 0.2912, 0.5382], ["O", 0.8507, 0.8795, 0.6359], ["O", 0.5279, 0.6165, 0.844], ["O", 0.1185, 0.6495, 0.4665], ["Sc", 0.7602, 0.0252, 0.632], ["O", 0.8646, 0.313, 0.6776], ["O", 0.4199, 0.6408, 0.9286], ["Sc", 0.3818, 0.3364, 0.7355], ["O", 0.3593, 0.4498, 0.8503], ["O", 0.5676, 0.7549, 0.7527], ["O", 0.558, 0.3253, 0.6336], ["Sc", 0.6122, 0.9619, 0.9249], ["O", 0.2276, 0.1043, 0.9533], ["Sc", 0.0841, 0.7505, 0.6919], ["Sc", 0.6762, 0.6798, 0.552], ["Sc", 0.7979, 0.1623, 0.55], ["Sc", 0.0812, 0.6949, 0.5227], ["Sc", 0.0173, 0.4718, 0.9307], ["Sc", 0.1249, 0.2264, 0.749], ["Sc", 0.4835, 0.8885, 0.7668], ["Hf", 0.6935, 0.3438, 0.6691], ["O", 0.975, 0.6586, 0.8325], ["O", 0.2461, 0.4471, 0.6065], ["O", 0.2359, 0.2562, 0.8841], ["O", 0.8373, 0.1631, 0.6078], ["O", 0.6408, 0.5532, 0.7751], ["O", 0.1452, 0.0459, 0.7658], ["Sc", 0.5077, 0.7184, 0.628], ["O", 0.5971, 0.9867, 0.6284], ["Sc", 0.9983, 0.4924, 0.6886]]}, "structure_after_r2scan": {"lattice_angstrom": [[11.81, 0.0, 0.0], [0.0, 11.81, 0.0], [0.0, 0.0, 32.714]], "sites_fractional": [["In", 0.0, 0.0282, 0.4565], ["In", 0.2574, 0.2413, 0.4723], ["In", 0.0102, 0.5027, 0.4529], ["In", 0.2449, 0.7661, 0.4505], ["In", 0.4968, 0.9974, 0.4531], ["In", 0.7608, 0.2843, 0.4335], ["In", 0.4556, 0.5121, 0.4605], ["In", 0.7763, 0.7737, 0.4484], ["P", 0.1364, 0.3652, 0.4136], ["P", 0.3757, 0.1358, 0.4111], ["P", 0.119, 0.8944, 0.407], ["P", 0.3681, 0.635, 0.4062], ["P", 0.6021, 0.3991, 0.4088], ["P", 0.8755, 0.1307, 0.4043], ["P", 0.6264, 0.8776, 0.4074], ["P", 0.8789, 0.6253, 0.4071], ["In", 0.0106, 0.2583, 0.3622], ["In", 0.2564, 0.0073, 0.3637], ["In", 0.0048, 0.7558, 0.3631], ["In", 0.2464, 0.4957, 0.3637], ["In", 0.4964, 0.2513, 0.3628], ["In", 0.7495, 0.9993, 0.3608], ["In", 0.5024, 0.752, 0.3617], ["In", 0.7497, 0.5062, 0.362], ["P", 0.125, 0.125, 0.3159], ["P", 0.375, 0.375, 0.3159], ["P", 0.125, 0.625, 0.3159], ["P", 0.375, 0.875, 0.3159], ["P", 0.625, 0.125, 0.3159], ["P", 0.875, 0.375, 0.3159], ["P", 0.625, 0.625, 0.3159], ["P", 0.875, 0.875, 0.3159], ["In", 0.0, 0.0, 0.2708], ["In", 0.25, 0.25, 0.2708], ["In", 0.0, 0.5, 0.2708], ["In", 0.25, 0.75, 0.2708], ["In", 0.5, 0.0, 0.2708], ["In", 0.75, 0.25, 0.2708], ["In", 0.5, 0.5, 0.2708], ["In", 0.75, 0.75, 0.2708], ["P", 0.125, 0.375, 0.2256], ["P", 0.375, 0.125, 0.2256], ["P", 0.125, 0.875, 0.2256], ["P", 0.375, 0.625, 0.2256], ["P", 0.625, 0.375, 0.2256], ["P", 0.875, 0.125, 0.2256], ["P", 0.625, 0.875, 0.2256], ["P", 0.875, 0.625, 0.2256], ["In", 0.0, 0.25, 0.1805], ["In", 0.25, 0.0, 0.1805], ["In", 0.0, 0.75, 0.1805], ["In", 0.25, 0.5, 0.1805], ["In", 0.5, 0.25, 0.1805], ["In", 0.75, 0.0, 0.1805], ["In", 0.5, 0.75, 0.1805], ["In", 0.75, 0.5, 0.1805], ["P", 0.125, 0.125, 0.1354], ["P", 0.375, 0.375, 0.1354], ["P", 0.125, 0.625, 0.1354], ["P", 0.375, 0.875, 0.1354], ["P", 0.625, 0.125, 0.1354], ["P", 0.875, 0.375, 0.1354], ["P", 0.625, 0.625, 0.1354], ["P", 0.875, 0.875, 0.1354], ["In", 0.0013, 0.997, 0.0892], ["In", 0.2549, 0.246, 0.0916], ["In", 0.0048, 0.4963, 0.0906], ["In", 0.256, 0.7483, 0.0879], ["In", 0.5105, 0.9854, 0.0885], ["In", 0.7491, 0.2489, 0.0891], ["In", 0.5009, 0.4958, 0.0869], ["In", 0.7468, 0.7513, 0.0898], ["P", 0.1353, 0.3718, 0.0463], ["P", 0.3781, 0.116, 0.0477], ["P", 0.1154, 0.862, 0.0398], ["P", 0.3898, 0.6311, 0.0378], ["P", 0.6166, 0.3559, 0.0388], ["P", 0.8796, 0.1259, 0.0415], ["P", 0.6204, 0.8522, 0.0387], ["P", 0.872, 0.6195, 0.0488], ["In", 0.9901, 0.2731, 0.0004], ["In", 0.2359, 0.0075, 0.0055], ["In", 0.9916, 0.7212, 0.9959], ["In", 0.2347, 0.5237, 0.0016], ["In", 0.5067, 0.2047, 0.9926], ["In", 0.7402, 0.0015, 0.003], ["In", 0.5332, 0.6802, 0.9754], ["In", 0.7636, 0.4809, 0.0037], ["Sc", 0.262, 0.9758, 0.5148], ["O", 0.6984, 0.2913, 0.7322], ["O", 0.2216, 0.7137, 0.7374], ["O", 0.6117, 0.7789, 0.9248], ["Sc", 0.2733, 0.0078, 0.6883], ["Sc", 0.5653, 0.9584, 0.5676], ["O", 0.4558, 0.3774, 0.5654], ["O", 0.7784, 0.9691, 0.9423], ["O", 0.9302, 0.3024, 0.5538], ["O", 0.6817, 0.4849, 0.6925], ["Sc", 0.0636, 0.2337, 0.8826], ["O", 0.8061, 0.6523, 0.5903], ["O", 0.8332, 0.3737, 0.8077], ["O", 0.913, 0.7605, 0.9411], ["O", 0.1414, 0.1007, 0.4864], ["O", 0.5746, 0.058, 0.5063], ["Sc", 0.4048, 0.3751, 0.6269], ["O", 0.5503, 0.8182, 0.8284], ["Sc", 0.5194, 0.1204, 0.6489], ["O", 0.1027, 0.7363, 0.6307], ["O", 0.1744, 0.5711, 0.5576], ["O", 0.7377, 0.7715, 0.5106], ["O", 0.0545, 0.1951, 0.8189], ["Sc", 0.3284, 0.0801, 0.9008], ["O", 0.9332, 0.0713, 0.5223], ["O", 0.9288, 0.8469, 0.8631], ["Sc", 0.8773, 0.9906, 0.8932], ["O", 0.5932, 0.064, 0.9733], ["O", 0.3648, 0.9215, 0.7284], ["Sc", 0.9938, 0.978, 0.734], ["O", 0.28, 0.4459, 0.9467], ["Sc", 0.6543, 0.6879, 0.8104], ["O", 0.7758, 0.8102, 0.7957], ["O", 0.7535, 0.1227, 0.7727], ["Sc", 0.2068, 0.6066, 0.6186], ["O", 0.1789, 0.047, 0.5657], ["Sc", 0.0771, 0.1653, 0.5455], ["Hf", 0.1875, 0.2956, 0.655], ["O", 0.1453, 0.8035, 0.9059], ["O", 0.0982, 0.3445, 0.7054], ["O", 0.4252, 0.1362, 0.8526], ["O", 0.9609, 0.7957, 0.7357], ["O", 0.5059, 0.1234, 0.5831], ["Sc", 0.7657, 0.6728, 0.9174], ["Sc", 0.8845, 0.208, 0.8046], ["Sc", 0.8843, 0.5027, 0.8496], ["O", 0.743, 0.9872, 0.5643], ["O", 0.6893, 0.5067, 0.5315], ["Hf", 0.0189, 0.7091, 0.8922], ["Sc", 0.7527, 0.5786, 0.6422], ["O", 0.9764, 0.3769, 0.8781], ["O", 0.6861, 0.1442, 0.6702], ["Sc", 0.9186, 0.2981, 0.6193], ["O", 0.9375, 0.9643, 0.7919], ["Sc", 0.7457, 0.9846, 0.8098], ["O", 0.2215, 0.0119, 0.8609], ["O", 0.3244, 0.6927, 0.8624], ["O", 0.5693, 0.0144, 0.7843], ["O", 0.6539, 0.9883, 0.8672], ["O", 0.1337, 0.565, 0.8949], ["Sc", 0.6238, 0.4073, 0.5771], ["Sc", 0.5857, 0.1808, 0.7618], ["O", 0.6663, 0.7076, 0.6722], ["O", 0.4042, 0.5964, 0.5158], ["Sc", 0.8165, 0.7969, 0.6914], ["O", 0.3508, 0.1412, 0.5189], ["Sc", 0.4941, 0.4776, 0.8071], ["O", 0.7541, 0.6246, 0.8586], ["O", 0.4193, 0.5003, 0.7516], ["O", 0.1741, 0.3237, 0.5288], ["Sc", 0.076, 0.0236, 0.8293], ["Sc", 0.572, 0.6024, 0.719], ["O", 0.8936, 0.3992, 0.9746], ["Sc", 0.772, 0.438, 0.7547], ["O", 0.1372, 0.9032, 0.702], ["O", 0.6832, 0.5896, 0.9635], ["O", 0.5471, 0.7764, 0.5714], ["O", 0.8658, 0.3843, 0.4664], ["O", 0.0099, 0.4511, 0.6245], ["O", 0.154, 0.5723, 0.6808], ["O", 0.4159, 0.2197, 0.9405], ["O", 0.2199, 0.796, 0.5185], ["O", 0.8357, 0.0946, 0.846], ["O", 0.082, 0.2915, 0.9458], ["O", 0.3645, 0.8947, 0.4716], ["Sc", 0.2588, 0.2777, 0.9444], ["O", 0.9074, 0.51, 0.7351], ["Sc", 0.3318, 0.0838, 0.5886], ["Sc", 0.2459, 0.844, 0.8606], ["Hf", 0.3025, 0.547, 0.8934], ["O", 0.3748, 0.0147, 0.6428], ["O", 0.9058, 0.5681, 0.9094], ["Hf", 0.9421, 0.7891, 0.8018], ["O", 0.9796, 0.5198, 0.5215], ["O", 0.4303, 0.9299, 0.8971], ["O", 0.4346, 0.6305, 0.6809], ["O", 0.4922, 0.3039, 0.7907], ["O", 0.9036, 0.6609, 0.6679], ["O", 0.2071, 0.1623, 0.695], ["Sc", 0.8149, 0.1516, 0.7148], ["Sc", 0.9408, 0.7435, 0.6099], ["O", 0.3533, 0.6831, 0.6028], ["O", 0.9636, 0.1569, 0.7436], ["O", 0.8431, 0.9841, 0.7003], ["O", 0.0856, 0.2427, 0.6088], ["Sc", 0.3045, 0.5726, 0.7132], ["O", 0.9736, 0.7909, 0.551], ["Sc", 0.4849, 0.7306, 0.8785], ["O", 0.0847, 0.5824, 0.9773], ["O", 0.3261, 0.3978, 0.6843], ["Sc", 0.3202, 0.4513, 0.5393], ["O", 0.017, 0.0742, 0.8908], ["O", 0.893, 0.8931, 0.4691], ["Sc", 0.4961, 0.9852, 0.8419], ["O", 0.4801, 0.1904, 0.7133], ["O", 0.3854, 0.9315, 0.5571], ["Sc", 0.5081, 0.2013, 0.5294], ["O", 0.2678, 0.2754, 0.7764], ["O", 0.1216, 0.8393, 0.8135], ["Sc", 0.3424, 0.2714, 0.8328], ["Sc", 0.8573, 0.8951, 0.5285], ["Sc", 0.3768, 0.7533, 0.5479], ["O", 0.7639, 0.4047, 0.617], ["O", 0.3783, 0.3721, 0.4864], ["Sc", 0.0778, 0.4226, 0.5664], ["Hf", 0.2287, 0.8703, 0.7638], ["Sc", 0.8371, 0.4224, 0.5232], ["O", 0.5949, 0.5678, 0.6073], ["O", 0.3329, 0.2267, 0.6274], ["O", 0.3517, 0.8832, 0.8062], ["O", 0.6819, 0.2752, 0.5386], ["O", 0.8507, 0.8618, 0.6361], ["O", 0.5329, 0.6014, 0.8441], ["O", 0.1142, 0.6452, 0.4659], ["Sc", 0.7641, 0.0105, 0.633], ["O", 0.8666, 0.2958, 0.6781], ["O", 0.425, 0.6291, 0.9285], ["Sc", 0.3864, 0.3204, 0.7364], ["O", 0.3631, 0.4365, 0.8504], ["O", 0.5793, 0.739, 0.7517], ["O", 0.5592, 0.3084, 0.6341], ["Sc", 0.6118, 0.9531, 0.9238], ["O", 0.23, 0.0961, 0.9542], ["Sc", 0.0885, 0.7351, 0.6938], ["Sc", 0.6766, 0.6647, 0.5529], ["Sc", 0.8002, 0.1494, 0.5505], ["Sc", 0.0845, 0.6822, 0.5237], ["Sc", 0.0209, 0.4605, 0.9314], ["Sc", 0.1275, 0.2089, 0.7499], ["Sc", 0.49, 0.8691, 0.7671], ["Hf", 0.6956, 0.326, 0.6696], ["O", 0.9785, 0.6425, 0.8323], ["O", 0.2472, 0.4302, 0.607], ["O", 0.2381, 0.2447, 0.8847], ["O", 0.8421, 0.1477, 0.608], ["O", 0.6439, 0.5353, 0.7756], ["O", 0.1492, 0.0296, 0.7665], ["Sc", 0.5124, 0.7007, 0.63], ["O", 0.6008, 0.9705, 0.6291], ["Sc", 0.0015, 0.4755, 0.6889]]}, "definitions": "The barrier for holes is the channel's valence edge less the insulator's, and that for electrons is the insulator's conduction edge less the channel's. By our own rule, the glass's valence edge passes over one filled level for every 20 anions, which in oxides usually puts it 0.2 to 0.7 eV under the highest, and with nitrogen can put it further. Its conduction edge passes over up to as many empty levels that are spread over fewer than ten atoms.", "run_times": ["r²SCAN and HSE06 on the channel's crystal in our DFT code (8 atoms): 28 s on 16 vCPUs (AMD EPYC).", "melt, quench and vibrations of the glass with PET-MAD, 6 runs (102 atoms): 848 to 882 s each on 4 vCPUs (Intel Xeon).", "r²SCAN relaxation of the glass in our DFT code, 6 runs (102 atoms): 96 to 300 s each on 16 vCPUs (AMD EPYC, Intel Xeon).", "levels of the glass in our DFT code, once with HSE06 and twice with dielectric-dependent PBE0, 6 runs (102 atoms): 408 to 604 s each on 16 vCPUs (AMD EPYC, Intel Xeon).", "melt and quench of the insulator on the channel with PET-MAD, 10 runs (248 atoms): 587 to 1,002 s each on 16 vCPUs (AMD EPYC, Intel Xeon).", "r²SCAN relaxation of the stack in our DFT code, 10 runs (248 atoms): 270 to 643 s each on 16 vCPUs (AMD EPYC, Intel Xeon)."]}